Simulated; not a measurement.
{"material": "Fddd TiGe₂(010) on Fm-3m PtIn₂(111)", "family": "joints between two conductors", "design": {"substrate": "PtIn2", "film": "TiGe2", "fit": 1}, "method": "One abrupt interface between two stoichiometric slabs in vacuum, at 0 K, with the film strained to the substrate. Indices are on the axes of each space group's standard setting. Each crystal was relaxed beforehand in r²SCAN+rVV10 in VASP. The learned potential PET-MAD ranked its faces and endings, and with D3 chose the arrangement, and but for magnetic metals and some other magnets set the film's thinning and inner displacements and each slab's far face, which DFT holds as they are. r²SCAN+rVV10 in our DFT code (PAW, 480 eV, dipole correction) relaxed up to 6 Å on each side of the interface, and the same atoms of each slab alone, for up to three pairs of endings. The values are those of the pair with the highest work of separation less the cost of its two cuts, which is the potential's less what the bare slabs gain in DFT.", "check_against_measurements": {"summary": "The works were compared with published values for 30 pairs. The 6 pairs of solid elements, whose values rest on estimated surface energies, were 0.27 J/m² off (root mean square), but the 24 of a metal on a carbide, nitride or boride, mostly measured as liquid drops and then raised by 28% (the median by which the solid metals' calculated surface energies exceed their liquids' measured surface tensions), were 1.3 J/m² too high on average, and their differences hardly beat predicting none (1.15 against 1.26 J/m²). The work functions of 41 faces, nearly all of elements, were 0.31 eV off, and 0.11 eV too low on average. Works between other compounds, and the distance, are unchecked. About a fifth of the library was added after this comparison: most of its magnets, ordered alloys and semimetals, every crystal of over 24 atoms, and those with Pr, Nd or a noble gas.", "properties": {"work of separation": {"bar": "missed, with an error in a change of 1.18 J/m², against a bar of 0.45 and 1.44 for predicting no change", "least_change_taken_as_resolved": "1.45 J/m²"}, "contact potential": {"bar": "missed, with an error in a change of 0.41 eV, against a bar of 0.30 and 0.82 for predicting no change", "least_change_taken_as_resolved": "0.45 eV"}}}, "warnings": ["Nothing tests how far the two crystals would react in time, or whether this interface could be grown. Other faces, endings or oxygen contents can give very different values."], "caution": "Some of these results are doubtful; see the notes after them.", "substrate": {"formula": "PtIn2", "space_group": "Fm-3m", "lattice_lengths_A": [6.387, 6.387, 6.387], "face": "(111)", "cells_in_the_ending": 1, "outer_planes_before_relaxing": "In, Pt at 0.9 Å, In at 1.8 Å", "on_the_relaxed_bare_face": "each element's outermost atom lies at a depth of 0.0 Å for In and 0.9 Å for Pt", "bare_work_function_eV": 4.28}, "film": {"formula": "TiGe2", "space_group": "Fddd", "lattice_lengths_A": [5.016, 8.589, 8.74], "face": "(010)", "cells_in_the_ending": 1, "outer_planes_before_relaxing": "Ge, Ti at 0.7 Å, Ge at 1.4 Å, Ge at 2.1 Å", "on_the_relaxed_bare_face": "each element's outermost atom lies at a depth of 0.0 Å for Ge and 0.7 Å for Ti", "note": "The lattice lengths are the unstrained crystal's, and the bare levels the strained film's.", "bare_work_function_eV": 4.61}, "fit": "3 cells of TiGe₂(010) on 4 of PtIn₂(111), with [301] along [10-1], in 70.7 Å² and 102 atoms; the film is strained by +4.0% and +3.4% in the plane and −1.2% along its normal", "values": {"work_of_separation_J_per_m2": 1.58, "shortest_distance_across_A": 2.49, "contact_potential_eV": 0.34}, "standard_errors": {}, "definitions": {"work_of_separation_J_per_m2": "The energy to part the interface into two relaxed slabs, with the film still strained.", "shortest_distance_across_A": "The shortest distance between an atom of the substrate and one of the film.", "contact_potential_eV": "The film's work function less the substrate's, on the bare faces that join."}, "search": ["the learned potential PET-MAD, with D3's dispersion, relaxed 32 placings, and has a work of separation of 1.60 J/m² for this one", "PtIn₂ ends, before relaxing and in one cell of its face, in In, Pt at 0.9 Å, In at 1.8 Å", "TiGe₂ ends, before relaxing and in one cell of its face, in Ge, Ti at 0.7 Å, Ge at 1.4 Å, Ge at 2.1 Å"], "other_endings": [], "bonding": "shortest distance across 2.49 Å (Ge–Pt, the film's atom first); contacts within 1.17 times their covalent radii and 0.7 Å of both atoms' shortest: Ge–Pt 4.2 per nm² at 2.49–2.62 Å, Ge–In 8.5 per nm² at 2.63–3.03 Å, Ti–In 7.1 per nm² at 2.83–3.16 Å, Ti–Pt 1.4 per nm² at 3.27 Å", "structure": {"cell_A": [[9.032, 0.0, 0.0], [-4.516, 7.822, 0.0], [0.0, 0.0, 40.32]], "symbols": "In Pt In In Pt In In Pt In In Pt In In Pt In In Pt In In Pt In In Pt In In Pt In In Pt In In Pt In In Pt In In Pt In In Pt In In Pt In In Pt In Ge Ti Ge Ge Ti Ge Ge Ti Ge Ge Ti Ge Ge Ti Ge Ge Ti Ge Ge Ti Ge Ge Ti Ge Ge Ti Ge Ge Ti Ge Ge Ti Ge Ge Ti Ge Ge Ti Ge Ge Ti Ge Ge Ti Ge Ge Ti Ge Ge Ti Ge Ge Ti Ge", "substrate_atoms": 48, "positions_from_the_learned_potential_A": [[0.01, 2.61, 7.22], [-4.51, 7.82, 8.06], [2.26, 1.3, 8.98], [0.0, 0.0, 10.82], [2.26, 1.3, 11.74], [-0.0, 2.61, 12.66], [2.26, 1.3, 14.5], [0.02, 2.59, 15.4], [8.98, 0.0, 16.42], [0.07, 2.6, 18.13], [4.5, 7.73, 19.28], [2.26, 1.09, 19.99], [-2.25, 6.52, 7.22], [-2.25, 3.91, 8.06], [0.01, 5.22, 8.98], [-2.26, 3.91, 10.82], [-0.0, 5.21, 11.74], [-2.26, 6.52, 12.66], [-0.0, 5.21, 14.5], [-2.27, 6.55, 15.39], [-2.25, 3.92, 16.22], [-2.37, 6.55, 18.11], [-2.24, 3.98, 18.89], [-0.12, 5.41, 19.7], [4.52, 2.61, 7.22], [0.01, 7.82, 8.06], [6.78, 1.3, 8.98], [4.52, 0.0, 10.82], [6.77, 1.3, 11.74], [4.52, 2.61, 12.66], [6.77, 1.3, 14.5], [4.49, 2.6, 15.37], [0.03, 7.8, 16.36], [4.47, 2.66, 18.06], [4.67, 0.12, 19.07], [6.97, 1.52, 19.82], [2.26, 6.52, 7.22], [2.26, 3.91, 8.06], [4.52, 5.22, 8.98], [2.26, 3.91, 10.82], [4.52, 5.21, 11.74], [2.26, 6.52, 12.66], [4.52, 5.21, 14.5], [2.26, 6.49, 15.46], [2.25, 3.91, 16.43], [2.4, 6.33, 18.32], [2.17, 3.76, 19.49], [4.71, 4.07, 20.59], [2.77, 7.68, 33.1], [0.52, 3.79, 32.42], [0.51, 1.18, 31.99], [7.28, 2.49, 31.4], [2.76, 7.71, 30.43], [0.51, 3.8, 29.74], [0.51, 1.19, 29.17], [7.28, 2.49, 28.46], [2.77, 7.7, 27.72], [0.51, 3.79, 26.97], [0.5, 1.18, 26.27], [7.28, 2.51, 25.63], [2.75, 7.75, 24.93], [0.51, 3.78, 24.23], [0.48, 6.38, 23.32], [7.28, 2.46, 22.68], [2.74, 7.73, 22.2], [0.71, 3.83, 21.64], [2.77, 2.47, 33.1], [5.04, 6.39, 32.42], [5.02, 3.79, 31.99], [2.77, 5.1, 31.4], [2.76, 2.49, 30.43], [5.02, 6.41, 29.74], [5.02, 3.8, 29.17], [2.76, 5.1, 28.46], [2.77, 2.49, 27.72], [5.03, 6.4, 26.97], [5.02, 3.79, 26.3], [2.77, 5.12, 25.6], [2.77, 2.5, 25.0], [5.02, 6.44, 24.2], [0.47, 1.21, 23.46], [2.83, 5.18, 22.86], [2.87, 2.55, 22.34], [5.08, 6.63, 21.43], [-1.74, 5.07, 33.1], [5.04, 1.18, 32.42], [0.51, 6.4, 31.99], [-1.75, 7.71, 31.4], [-1.75, 5.1, 30.43], [5.02, 1.19, 29.74], [0.51, 6.4, 29.17], [-1.75, 7.71, 28.46], [-1.75, 5.1, 27.72], [5.03, 1.19, 26.97], [0.49, 6.41, 26.24], [-1.76, 7.7, 25.61], [-1.74, 5.09, 24.9], [5.01, 1.19, 24.18], [5.09, 3.8, 23.51], [-1.84, 7.69, 22.81], [-1.8, 5.04, 22.16], [4.84, 0.98, 21.49]], "relaxed_positions_A": [[0.01, 2.61, 7.22], [-4.51, 7.82, 8.06], [2.26, 1.3, 8.98], [0.0, 0.0, 10.82], [2.26, 1.3, 11.74], [0.0, 2.61, 12.66], [2.26, 1.3, 14.5], [0.01, 2.6, 15.4], [8.96, 0.02, 16.44], [0.03, 2.62, 18.11], [4.49, 7.77, 19.29], [2.26, 1.11, 20.01], [-2.25, 6.52, 7.22], [-2.25, 3.91, 8.06], [0.01, 5.22, 8.98], [-2.26, 3.91, 10.82], [0.0, 5.21, 11.74], [-2.26, 6.52, 12.66], [0.0, 5.21, 14.5], [-2.28, 6.56, 15.4], [-2.28, 3.94, 16.24], [-2.38, 6.58, 18.11], [-2.28, 4.0, 18.91], [-0.16, 5.42, 19.72], [4.52, 2.61, 7.22], [0.01, 7.82, 8.06], [6.78, 1.3, 8.98], [4.52, 0.0, 10.82], [6.77, 1.3, 11.74], [4.52, 2.61, 12.66], [6.77, 1.3, 14.5], [4.48, 2.62, 15.36], [0.01, 7.83, 16.38], [4.44, 2.67, 18.06], [4.69, 0.13, 19.09], [6.96, 1.54, 19.83], [2.26, 6.52, 7.22], [2.26, 3.91, 8.06], [4.52, 5.22, 8.98], [2.26, 3.91, 10.82], [4.52, 5.21, 11.74], [2.26, 6.52, 12.66], [4.52, 5.21, 14.5], [2.26, 6.5, 15.47], [2.22, 3.92, 16.44], [2.39, 6.34, 18.31], [2.14, 3.77, 19.45], [4.67, 4.02, 20.63], [2.78, 7.68, 33.2], [0.53, 3.79, 32.53], [0.52, 1.19, 32.1], [7.29, 2.5, 31.5], [2.77, 7.71, 30.54], [0.52, 3.8, 29.84], [0.52, 1.19, 29.27], [7.29, 2.49, 28.57], [2.78, 7.71, 27.82], [0.52, 3.8, 27.08], [0.51, 1.19, 26.3], [7.29, 2.5, 25.7], [2.76, 7.73, 24.95], [0.52, 3.77, 24.27], [0.49, 6.37, 23.37], [7.3, 2.46, 22.69], [2.76, 7.72, 22.2], [0.71, 3.86, 21.65], [2.78, 2.47, 33.2], [5.05, 6.4, 32.53], [5.03, 3.79, 32.1], [2.78, 5.1, 31.5], [2.77, 2.5, 30.54], [5.03, 6.41, 29.84], [5.03, 3.8, 29.27], [2.77, 5.1, 28.57], [2.78, 2.49, 27.82], [5.04, 6.4, 27.08], [5.04, 3.8, 26.34], [2.79, 5.11, 25.68], [2.78, 2.49, 25.05], [5.02, 6.41, 24.27], [0.48, 1.19, 23.5], [2.88, 5.17, 22.85], [2.86, 2.52, 22.38], [5.09, 6.61, 21.41], [-1.73, 5.08, 33.2], [5.05, 1.18, 32.53], [0.52, 6.4, 32.1], [-1.74, 7.71, 31.5], [-1.74, 5.11, 30.54], [5.03, 1.2, 29.84], [0.52, 6.41, 29.27], [-1.74, 7.71, 28.57], [-1.74, 5.1, 27.82], [5.04, 1.19, 27.08], [0.52, 6.41, 26.26], [-1.75, 7.7, 25.69], [-1.73, 5.09, 24.95], [5.03, 1.18, 24.23], [5.1, 3.79, 23.56], [-1.84, 7.66, 22.85], [-1.81, 5.04, 22.19], [4.82, 1.02, 21.51]], "largest_force_eV_per_A": 0.062}, "notes_on_the_results": {"warnings": ["The joined cell has rearranged, moving an atom of In in PtIn₂ by 1.4 Å, and another search could end elsewhere."]}, "run_times": ["structure search with the learned potential PET-MAD and D3 (102 atoms): 90 s on 16 vCPUs (Intel Xeon).", "r²SCAN+rVV10 relaxation of a slab in our DFT code, 3 runs (48 to 102 atoms): 83 to 131 s each on 16 vCPUs (AMD EPYC, Intel Xeon).", "r²SCAN+rVV10 single point of a slab in our DFT code, 3 runs (48 to 102 atoms): 60 to 145 s each on 16 vCPUs (AMD EPYC, Intel Xeon)."]}